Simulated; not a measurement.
{"layers_of": "acac", "formula": "C5H7O2", "series": "Only the coverage changes.", "abbreviations": {"acac": "acetylacetonate, C5H7O2"}, "face": "RhAl(110)", "about": "Part of a network of reactions for the thermal atomic layer deposition of RhAl on itself. The slab was cut from the crystal at rev-vdW-DF2's lattice (a = 2.990 Å), and is 6.4 Å thick, with its lowest 50% of atoms held and Al and Rh outermost. In rev-vdW-DF2 it had the lowest surface energy of 8 endings of 5 low-index faces that aren't polar, each in its smallest cell, at chemical potentials midway between those of the film's equilibria with its two neighbouring solids. In rev-vdW-DF2's tests of this slab with Cl, CO and an adatom, a finer k-mesh than the energies' moved an energy of adsorption by up to 0.04 eV (2.3%), a wider cell (where the site was the same) by 0.009 eV (0.5%), and more held layers by 0.06 eV (3.7%), where the percentages are of those energies' mean size.", "method": "Plane-wave PAW DFT in our DFT code. rev-vdW-DF2 made the structures and vibrations, from starts that learned potentials proposed, and r²SCAN+rVV10, optB88-vdW and RPBE are single points on those structures. optB88-vdW is close kin to rev-vdW-DF2, so their agreement shows little. RPBE has no dispersion, so it binds large fragments too weakly, to the slab and to each other. A star marks what is adsorbed. Energies are electronic, with no zero-point energy unless they say so. PET-MAD ran with D3 dispersion. The slab is Al32Rh32, with its lowest 32 atoms held, in a cell of 1.01 nm² by 27.5 Å, with a dipole correction. Its k-mesh is 2×2 shifted for structures and 3×3 for energies, which are extrapolated from a Gaussian smearing of 0.2 eV. Each energy had a search for lower electronic states. rev-vdW-DF2's also tested for a magnet, and the other methods have spin only where it found one. Each layer is the lowest that was found with every copy whole and touching the slab, and with no atom of the slab over about 1.8 Å from its site. It has to repeat with the cell, so an order that doesn't fit is missed. Copies may not come within bonding distance, of about 1.25 single bonds, except by metal, Si or B atoms, or as bare P. Nothing here tests a layer against breaking up, or against a compound of the film. The cell holds only a few copies, and some counts can't pack evenly in it. So where the binding jumps, and by how much, depends on the cell as well as on the ligand. ", "known_errors": ["Against 9 binding energies of H, O and small molecules on Ru, Rh and Ir, derived from measurements, the mean absolute error was 0.33 eV (29% of the mean size) in rev-vdW-DF2, 0.49 (43%) in r²SCAN+rVV10, 0.33 (29%) in optB88-vdW and 0.29 (25%) in RPBE. In rev-vdW-DF2, all of them were too strong. RPBE's error is mostly that of NH₃ and two alkanes, which it binds too weakly or not at all. In rev-vdW-DF2, 7 differences between them of over 0.2 eV (0.61 on average) were 25% off, and 100% had the right sign. So rev-vdW-DF2 missed our pass mark (0.2 eV and 25%, with differences under 50% off and 85% right in sign). Trends between faces are barely tested. No measured case had a halogen, a precursor or a large ligand, or was on Mo or a compound.", "Against the 7 densest layers seen in vacuum on Ru and Rh, the mean absolute error was 0.10 of a layer (17% of the mean size) in rev-vdW-DF2, 0.14 (23%) in r²SCAN+rVV10, 0.10 (17%) in optB88-vdW and 0.08 (14%) in RPBE. Ours end where one more molecule binds by under 30 kT, partly at assumed temperatures, and Cl's and Br's were 56% and 31% too dense in rev-vdW-DF2, though slow sticking may limit the measured ones. Against 2 measured falls of binding with coverage on Ru, the mean absolute error was 0.18 eV (41% of the mean size) in rev-vdW-DF2, 0.15 (34%) in r²SCAN+rVV10, 0.18 (40%) in optB88-vdW and 0.07 (16%) in RPBE. So rev-vdW-DF2 met our pass mark (20% in the layers, and 0.2 eV and 50% in the falls). No measured case was of a large ligand, or on Mo or a compound.", "For 42 random fragments and faces, a search twice as long from another seed differed by 0.010 eV a copy on average over 216 counts (4% of their mean change with coverage), and 0.24 at worst, where no atom of the slab had moved by over 0.8 Å. Where one had, it was 0.037 eV a copy on average over 69 counts (11% of their mean change with coverage), and 0.23 at worst.", "In 54 random cases with no spin in the narrower cells, VASP's r²SCAN+rVV10 gave the changes in a copy's mean energy with coverage within 0.011 eV of this program's on average (2.4% of their mean size), and 0.05 eV at worst."], "search": "At each count the learned potential PET-MAD began 64 to 96 relaxations, of ordered and random arrangements and of changes to the lowest. Another learned potential also ranked the lowest, with short anneals. DFT relaxed up to 5 of each count, and a lower one may exist.", "reaction": "5 CH4(g) + 2 H2O(g) → acac* + 8.5 H2(g)", "how_to_read": "A further copy's energy is the mean for those added since the row before. Structures have z from the clean slab's highest atom, and leave out H. Distances between copies leave out H.", "clean_face_in_rev-vdW-DF2": {"sides_Å": [[10.36, 0.0], [-3.45, 9.76]], "repeats_of_its_smallest_cell": 8, "work_function_eV": 5.05, "highest_atoms_Å": "Al 6.90 6.10 -2.19; Al 1.73 6.10 -2.19; Al 5.18 3.66 -2.19; Al 8.63 1.22 -2.19; Al 0.00 3.66 -2.19; Al 3.45 1.22 -2.19; Al 3.45 8.54 -2.19; Al -1.73 8.54 -2.19; Rh 4.32 6.10 -2.25; Rh -0.86 6.10 -2.25; Rh 2.59 3.66 -2.25; Rh 6.04 1.22 -2.25; Rh 7.77 3.66 -2.25; Rh 0.86 1.22 -2.25; Rh 0.86 8.54 -2.25; Rh 6.04 8.54 -2.25; Al 5.18 7.32 0.00; Al 0.00 7.32 0.00; Al 3.45 4.88 0.00; Al 6.91 2.44 0.00; Al -1.72 4.88 0.00; Al 1.73 2.44 0.00; Al 5.18 0.00 0.00; Al 0.00 0.00 0.00; Rh 6.04 4.88 -0.18; Rh 0.87 4.88 -0.19; Rh 4.32 2.44 -0.19; Rh 7.77 0.00 -0.19; Rh -0.86 2.44 -0.18; Rh 2.59 0.00 -0.19; Rh 2.59 7.32 -0.19; Rh -2.59 7.32 -0.19"}, "layers": [{"copies": 1, "per_nm²": 1.0, "each_further_copy_eV": {"r²SCAN+rVV10": 4.87, "optB88-vdW": 3.98, "RPBE": 6.1, "signs": "agree"}, "in_rev-vdW-DF2": {"copies_by_their_bonds": {"O to 1 Al (×2)": 1}, "bonds_to_the_slab_Å": {"O–Al": "1.83"}, "mean_bader_charge_e": -0.97, "work_function_eV": 3.92, "largest_move_of_a_slab_atom_Å": 0.21, "structure_Å": "C 8.37 2.74 3.91; C 7.36 1.92 3.16; O 6.97 2.42 2.04; C 6.91 0.70 3.68; C 5.97 -0.15 3.09; C 5.63 -1.48 3.71; O 5.35 0.13 2.00"}}, {"copies": 2, "per_nm²": 2.0, "each_further_copy_eV": {"rev-vdW-DF2": 4.03, "r²SCAN+rVV10": 4.53, "optB88-vdW": 3.77, "RPBE": 6.68, "range": "2.91 eV, 61% of their mean size (0.76 eV without RPBE)", "signs": "agree"}, "mean_of_all_copies_eV": {"rev-vdW-DF2": 4.16, "r²SCAN+rVV10": 4.7, "optB88-vdW": 3.88, "RPBE": 6.39}, "in_rev-vdW-DF2": {"copies_by_their_bonds": {"O to 1 Al (×2)": 1, "C to 1 Al and 1 Rh; C to 1 Rh; O to 1 Al (×2)": 1}, "bonds_to_the_slab_Å": {"C–Al": "2.55", "C–Rh": "2.25 to 2.36", "O–Al": "1.84 to 1.91"}, "to_the_nearest_other_copy_Å": "3.00", "mean_bader_charge_e": -1.07, "work_function_eV": 3.48, "largest_move_of_a_slab_atom_Å": 0.26, "structure_Å": "C 1.18 11.74 3.76; C 0.84 10.46 3.07; O 1.59 10.16 2.06; C -0.25 9.69 3.50; C -0.68 8.48 2.94; C -1.94 7.82 3.40; O -0.03 7.89 2.00; C 2.65 6.67 3.55; C 2.45 5.59 2.53; O 3.51 5.09 2.00; C 1.13 5.12 2.22; C 0.82 3.73 2.03; C -0.47 3.22 2.64; O 1.76 2.78 1.88"}}, {"copies": 3, "per_nm²": 3.0, "each_further_copy_eV": {"rev-vdW-DF2": 4.34, "r²SCAN+rVV10": 4.94, "optB88-vdW": 3.79, "RPBE": 6.4, "range": "2.61 eV, 54% of their mean size (1.15 eV without RPBE)", "signs": "agree"}, "mean_of_all_copies_eV": {"rev-vdW-DF2": 4.22, "r²SCAN+rVV10": 4.78, "optB88-vdW": 3.85, "RPBE": 6.39}, "in_rev-vdW-DF2": {"copies_by_their_bonds": {"O to 1 Al (×2)": 3}, "bonds_to_the_slab_Å": {"O–Al": "1.84 to 1.91"}, "to_the_nearest_other_copy_Å": "3.30 to 3.33", "mean_bader_charge_e": -1.03, "work_function_eV": 2.93, "largest_move_of_a_slab_atom_Å": 0.2, "structure_Å": "C -1.30 7.25 3.76; C -0.11 7.89 3.12; O 0.30 7.36 2.02; C 0.50 9.00 3.72; C 1.50 9.80 3.17; C 1.99 11.01 3.93; O 2.02 9.64 2.01; C 5.15 8.90 3.82; C 4.60 7.70 3.11; O 5.09 7.48 1.94; C 3.61 6.91 3.70; C 2.99 5.78 3.14; C 1.90 5.09 3.90; O 3.30 5.27 2.01; C 1.22 1.34 3.53; C 0.35 2.36 2.86; O 0.70 2.70 1.66; C -0.81 2.86 3.48; C -1.67 3.83 2.94; C -3.01 4.14 3.56; O -1.38 4.47 1.86"}}, {"copies": 4, "per_nm²": 4.0, "each_further_copy_eV": {"rev-vdW-DF2": 5.22, "r²SCAN+rVV10": 5.8, "optB88-vdW": 4.85, "RPBE": 7.98, "range": "3.13 eV, 52% of their mean size (0.95 eV without RPBE)", "signs": "agree"}, "mean_of_all_copies_eV": {"rev-vdW-DF2": 4.47, "r²SCAN+rVV10": 5.03, "optB88-vdW": 4.1, "RPBE": 6.79}, "in_rev-vdW-DF2": {"copies_by_their_bonds": {"O to 1 Al (×2)": 2, "H to 1 Rh; O to 1 Al": 1, "O to 1 Al; O to 1 Al and 1 Rh": 1}, "bonds_to_the_slab_Å": {"H–Rh": "1.99", "O–Al": "1.84 to 1.91", "O–Rh": "2.39"}, "to_the_nearest_other_copy_Å": "3.03 to 3.14", "mean_bader_charge_e": -0.97, "work_function_eV": 3.17, "largest_move_of_a_slab_atom_Å": 0.35, "structure_Å": "C -0.70 9.09 2.55; C 0.65 9.47 3.08; O 1.58 9.73 2.22; C 0.81 9.47 4.46; C 1.98 9.81 5.23; C 1.94 9.48 6.71; O 3.00 10.36 4.77; C 8.84 6.15 4.37; C 8.27 5.30 3.26; O 8.82 5.43 2.10; C 7.15 4.51 3.56; C 6.46 3.72 2.65; C 5.24 2.96 3.01; O 6.96 3.57 1.43; C 5.44 11.30 3.03; C 5.86 9.88 2.82; O 6.58 9.55 1.81; C 5.44 8.89 3.72; C 5.24 7.55 3.38; C 4.82 6.62 4.49; O 5.29 7.06 2.18; C 1.47 1.85 4.48; C 1.64 2.81 3.34; O 1.74 2.31 2.15; C 1.71 4.18 3.64; C 2.17 5.16 2.77; C 1.95 6.61 3.03; O 2.80 4.81 1.69"}}, {"copies": 5, "per_nm²": 4.9, "mean_of_all_copies_eV": {"rev-vdW-DF2": 4.83, "r²SCAN+rVV10": 5.4, "optB88-vdW": 4.45, "RPBE": 7.29}, "in_rev-vdW-DF2": {"copies_by_their_bonds": {"O to 1 Al (×2)": 2, "H to 1 Rh; O to 1 Al": 1, "O to 1 Al": 1, "O to 1 Al; O to 1 Al and 1 Rh": 1}, "bonds_to_the_slab_Å": {"H–Rh": "1.91", "O–Al": "1.82 to 1.92", "O–Rh": "2.36"}, "to_the_nearest_other_copy_Å": "2.63 to 3.00", "mean_bader_charge_e": -0.9, "work_function_eV": 3.63, "largest_move_of_a_slab_atom_Å": 1.69, "structure_Å": "C 2.47 6.01 3.61; C 3.21 4.82 3.16; O 3.53 4.67 1.93; C 3.57 3.85 4.12; C 4.35 2.73 3.89; C 4.51 1.76 5.05; O 4.95 2.46 2.78; C -0.53 7.43 6.76; C -0.44 7.10 5.28; O -0.44 5.90 4.93; C -0.37 8.23 4.40; C -0.22 8.35 3.02; C -0.33 9.73 2.47; O 0.02 7.39 2.17; C 0.25 4.24 2.48; C 0.76 2.86 2.60; O 1.52 2.37 1.68; C 0.35 2.00 3.62; C 0.11 0.64 3.41; C -0.18 -0.22 4.60; O 0.05 0.06 2.25; C 5.65 6.07 6.83; C 5.34 6.71 5.48; O 4.38 7.50 5.42; C 6.24 6.39 4.41; C 6.25 6.69 3.04; C 7.56 6.49 2.37; O 5.27 7.08 2.28; C 6.61 -0.79 2.99; C 7.04 0.60 2.81; O 6.97 1.12 1.60; C 7.42 1.34 3.92; C 7.62 2.72 3.91; C 7.98 3.41 5.19; O 7.39 3.46 2.87"}}], "denser_layers": "With 6 copies PET-MAD's relaxations left no such layer: two copies came within bonding distance (40 starts); one of the slab's atoms left its site (14 starts); a copy rose out of contact with the slab (10 starts). DFT didn't try that count. So the last row is where the search ended, and a real layer may saturate before or after it.", "whether_the_methods_agree_on_further_copies": {"margin_eV": 0.05, "on_each_member's_sign": {"agree": 4, "disagree": 0}, "on_each_pair's_order": {"agree": 3, "disagree": 3}}, "doubts": ["Some of these results are doubtful; see the notes after them."], "notes_on_the_results": {"doubts": ["With 5 in the cell, atoms of the slab move by up to 1.7 Å, which the listed structures don't show. So those energies include a lifting of atoms or a rebuilding of the face, which wasn't searched for itself. They can lie several eV a cell above the lowest, so no further copy's energy is listed between such a row and the next."]}, "run_times": ["a search for a fragment's layers with the learned potential PET-MAD (176 atoms): 5,538 s on 16 vCPUs (AMD EPYC).", "anneals by molecular dynamics, and relaxations with a learned potential, and not DFT, 5 runs (78 to 134 atoms): 72 to 129 s each on one shared H100.", "relaxations with a learned potential, and not DFT, 5 runs (78 to 134 atoms): 2 to 4 s each on one shared H100.", "rev-vdW-DF2 relaxation of a slab in our DFT code, 23 runs (64 to 134 atoms): 21 to 720 s each on 16 vCPUs (AMD EPYC, Intel Xeon).", "rev-vdW-DF2 single point on a slab in our DFT code, with a search for lower electronic states, 7 runs (64 to 134 atoms): 18 to 656 s each on 16 vCPUs (AMD EPYC, Intel Xeon).", "r²SCAN+rVV10 single point on a slab in our DFT code, with a search for lower electronic states, 6 runs (64 to 134 atoms): 99 to 525 s each on 16 vCPUs (AMD EPYC, Intel Xeon).", "optB88-vdW single point on a slab in our DFT code, with a search for lower electronic states, 6 runs (64 to 134 atoms): 38 to 159 s each on 16 vCPUs (AMD EPYC, Intel Xeon).", "RPBE single point on a slab in our DFT code, with a search for lower electronic states, 6 runs (64 to 134 atoms): 25 to 112 s each on 16 vCPUs (AMD EPYC, Intel Xeon)."]}